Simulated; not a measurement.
{"formula": "Zr2Cr2Ge2C", "space_group": "C2/m", "property": "Bader charges", "method": {"name": "r²SCAN, with Bader's analysis of the density", "program": "our DFT code", "known_error": "In our tests on over 100 crystals, our DFT code's and VASP's mean charges of an element differed by 0.01 e in the median, and by about 0.3 e at most, in perchlorates, where our DFT code's match a calculation with all the electrons."}, "notes": ["A Bader charge is not an oxidation state: in a salt it's usually smaller, and in an alloy it also counts how the atoms share the space.", "Our own script averages the atoms' charges, and gives any maximum of the density on a bond between two like atoms of a non-metal or metalloid to those atoms.", "Electrons between the atoms, as in an electride, count as an atom's unless the density has a maximum there.", "The remaining notes are on the crystal's structure and ground state.", "r²SCAN puts the magnetic metals Cr, Fe and Co too low in energy beside many of their compounds, so one that has been made can seem unstable, most of all where that element is among its competing phases.", "r²SCAN can give a metal moments that are too large, or that the real one lacks, and can choose the wrong order."], "structure": {"cell": {"a": 10.486, "b": 3.656, "c": 6.685, "beta": 123.76}, "sites": [["Zr", "4i", 0.4395, 0, 0.7227], ["Cr", "4i", 0.206, 0, 0.0803], ["Ge", "4i", 0.1433, 0, 0.6558], ["C", "2a", 0, 0, 0]], "relaxed_in": "r²SCAN", "starting_structure": "a calculated one from the Alexandria database"}, "values": {"mean_charges_e": {"Zr": 1.65, "Cr": 0.54, "Ge": -1.24, "C": -1.91}, "mean_basin_volumes_Å3": {"Zr": 14.2, "Cr": 11.6, "Ge": 20.8, "C": 13.4}}, "ground_state": {"method": "r²SCAN", "program": "our DFT code", "energy_above_hull_meV_per_atom": 69, "magnetic_order": "antiferromagnetic"}, "run_times": {"this_property": ["Our DFT code, r²SCAN single point with Bader charges (7 atoms, 882 k-points, spin-polarised): 67 s on 16 vCPUs (AMD EPYC)."]}}